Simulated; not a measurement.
{"formula": "Sr13Ir2", "space_group": "P-1", "property": "magnetic moments under pressure", "method": {"name": "r²SCAN, from cells of slightly less and more volume with the shape and atoms relaxed, at 0 K", "program": "dft", "known_error": "In our tests of r²SCAN on three strongly magnetic metals, the net moment's fall with pressure was within 12% of the measured one in two of them, but three times too small in YFe₂, and in 29 crystals whose d ln m/d ln V was 1 or more, another meta-GGA found no magnetic order in half, and typically differed by a factor of two in the rest."}, "notes": ["The values leave out spin–orbit coupling."], "caution": "Some of these results are doubtful; see the notes after them.", "values": {"log_moment_slope_with_log_volume": null, "hydrostatic_bulk_modulus_GPa": 13.3}, "structure": {"cell": {"a": 7.476, "b": 9.634, "c": 11.37, "alpha": 64.96, "beta": 83.37, "gamma": 82.7}, "sites": [["Sr", "1a", 0, 0, 0], ["Sr", "2i", 0.0851, 0.8548, 0.6969], ["Sr", "2i", 0.1358, 0.7036, 0.3793], ["Sr", "2i", 0.2329, 0.5312, 0.0812], ["Sr", "2i", 0.3028, 0.3743, 0.7684], ["Sr", "2i", 0.375, 0.2279, 0.4733], ["Sr", "2i", 0.4776, 0.069, 0.1588], ["Ir", "2i", 0.1923, 0.1142, 0.7335]], "relaxed_in": "r²SCAN", "starting_structure": "a calculated one from the Open Quantum Materials Database"}, "ground_state": {"method": "r²SCAN", "program": "dft", "energy_above_hull_meV_per_atom": 11, "magnetic_order": "ferromagnetic", "kind_of_order_is_decided_in_this_method": false}, "notes_on_the_results": {"notes": ["With 2% less and more volume (steps of 0.02 in ln V), and the shape and atoms relaxed, in the same magnetic order, the pressure changes by +0.27 and −0.26 GPa, which is a bulk modulus of 13.3 GPa. Each 1% of volume changes a by 0.40%, b by 0.32% and c by 0.29%, and the angles too.", "The integral of the spin density's size, which is 0.15 μB per atom, changes by +0.04% when squeezed and by +2.43% when stretched. Those make no single slope, as where the spin state changes. The squeezed side alone gives a d ln m/d ln V of −0.02 and the stretched side 1.21, and neither counts as a result.", "The remaining notes are on the crystal's structure and ground state.", "The magnetic order is undecided, since a rougher run with opposed spins, which are slight within the atomic spheres, ended near or below parallel spins and wasn't followed up. DFT often gives a metal weak moments that the real one lacks, so this one's may not be real."]}, "run_times": {"this_property": ["r²SCAN relaxation in a fixed cell, 11 runs (15 atoms, 140 k-points, spin-polarised): from 3.1 min (1 step) to 16 min (3 steps) on 16 vCPUs, summing to 65 min."]}}